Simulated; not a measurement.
{"formula": "CsLiSrI4", "space_group": "P2_1/m", "property": "orbital make-up of the electronic states", "method": {"name": "r²SCAN+rVV10, with Löwdin's projections of the states", "program": "our DFT code", "known_error": "In our tests on 61 crystals, our DFT code and VASP agreed within 0.05 eV on a centre and 1 point on a share nine times in ten, but another choice of orbitals often changes a share by 10 to 60% of itself, and typically moves a centre by 0.1 eV, or by 0.3 for an early metal's d and 0.7 for a metal's p."}, "notes": ["Our DFT code projects the states on free atoms' orbitals, made orthogonal by Löwdin's method, and our own script averages over energy, so counts and shares are approximate.", "A shell's centre is the mean energy of the middle 80% of its filled states, over all its element's atoms, and its marks are the means around their 10% and 90% points. Its count includes its share of the bonds, so a formally empty shell has one too.", "Energies are from the valence-band top, and states are counted down to −17 eV. A shell may have gaps between its marks, so its centre is a mean and needn't be a level. Weight in a distant band can pull a mark far out, and the centre too.", "The shares of the highest filled and the lowest empty state are means over any states that are degenerate with them. Those within 0.3 eV can differ, since a flatter band nearby can outweigh that state.", "The empty d shell of Sr is projected on for the shares, and not for the counts.", "The empty d shell of Cs isn't projected on, so the other atoms' shares take in part of that weight.", "The d shell of Sr is wide enough to take in part of the neighbours' states, so its weight in the filled states can be too high.", "These states are calculated without spin–orbit coupling, which would split Cs 5p and I 5p.", "The remaining notes are on the crystal's structure and ground state.", "The gap of a halide in r²SCAN+rVV10 is typically 25 to 35% too narrow, by our tests.", "With spin–orbit coupling a gap in r²SCAN+rVV10 is usually too narrow, so it needn't be nearer the real one than the gap without."], "caution": "Some of these results are doubtful; see the notes after them.", "values": {"filled_shells": {"Cs 5p": {"electrons_per_atom": 6.0, "centre_eV": -7.45, "lower_mark_eV": -7.5, "upper_mark_eV": -7.4}, "I 5p": {"electrons_per_atom": 5.7, "centre_eV": -1.23, "lower_mark_eV": -2.2, "upper_mark_eV": -0.5}}, "shares_within_0.3_eV_of_the_valence_band_top_percent": {"I 5p": 98, "Sr 4d": 1, "the rest": 1}, "shares_within_0.3_eV_of_the_conduction_band_bottom_percent": {"Sr 4d": 52, "I 5p": 3, "the rest": 45}, "shares_of_the_highest_filled_state_percent": {"I 5p": 98, "Sr 4d": 2, "the rest": 1}, "shares_of_the_lowest_empty_state_percent": {"Sr 4d": 61, "I 5p": 1, "the rest": 37}}, "structure": {"cell": {"a": 7.495, "b": 7.985, "c": 10.318, "beta": 110.52}, "sites": [["Cs", "2e", 0.2327, 0.25, 0.0553], ["Li", "2e", 0.7817, 0.25, 0.6821], ["Sr", "2e", 0.2278, 0.25, 0.5549], ["I", "2e", 0.5564, 0.25, 0.417], ["I", "2e", 0.593, 0.25, 0.8598], ["I", "4f", 0.0284, 0.5084, 0.7169]], "relaxed_in": "r²SCAN+rVV10", "starting_structure": "a calculated one from the Alexandria database"}, "ground_state": {"method": "r²SCAN+rVV10", "program": "our DFT code", "energy_above_hull_meV_per_atom": 21, "magnetic_order": "none"}, "notes_on_the_results": {"notes": ["The highest energy at which Cs 5p holds most of the states is −7.39 eV, and the next band begins 4.50 eV above that.", "The rest of the states lies in shells that aren't named, such as most elements' outer s, or in no orbital, as between the atoms. At the conduction-band bottom it is so large that the named shells are a poor description. Most metals' empty p shells aren't projected on, so their neighbours' counts and shares take in part of that weight."]}, "run_times": {"this_property": ["Our DFT code, r²SCAN+rVV10 single point with density of states, 2 runs (14 atoms, 48 k-points, 336-point k-mesh for the density of states): 48 to 65 s each on 16 vCPUs (Intel Xeon).", "Of these, the runs added for the analysis of the shells (methods run: r²SCAN+rVV10) used 13 vCPU-minutes.", "Of these, the runs added for the analysis of the band edges (methods run: r²SCAN+rVV10) used 17 vCPU-minutes.", "A calculation may also rest on runs that weren't added for it."]}}